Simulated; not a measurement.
{"material": "amorphous Si₉₅Al₅ oxide", "nominal_atomic_percent": {"Al": 1.68, "O": 66.39, "Si": 31.93}, "how_its_cells_were_made": "The learned potential PET-MAD-S 1.6 cooled 6 melts of about 101 atoms (starting temperature 4400 to 4500 K) at 96 to 99 K/ps, with its pressure corrected to DFT's, to 45% of their starting temperature, and then to 300 K in a few ps. VASP, in r²SCAN+rVV10 without spin, then relaxed each glass's atoms and volume at 0 K. Springs kept the hot anions from pairing. So fast a quench leaves more disorder than a real glass has, and the composition may really crystallise or unmix.", "cell": "Number 4 of 6. One cell's values scatter about the glass's.", "atoms_in_the_cell": {"Al": 2, "O": 67, "Si": 32}, "structure": {"method": "A learned potential's quench, last relaxed in r²SCAN+rVV10 by our DFT code.", "cubic_cell_side_angstrom": 11.479, "positions_angstrom": {"Al": [[4.06, 1.03, 6.94], [1.22, 10.8, 2.43]], "O": [[1.14, 10.53, 7.2], [8.91, 1.74, 5.09], [5.29, 6.94, 6.73], [10.24, 5.1, 8.49], [7.57, 6.51, 5.14], [2.84, 6.06, 3.34], [0.63, 4.45, 10.84], [8.08, 8.59, 6.57], [10.96, 2.7, 3.92], [0.65, 6.51, 7.24], [4.37, 11.32, 5.77], [1.26, 2.04, 10.46], [1.37, 0.87, 3.23], [10.22, 0.44, 10.46], [0.78, 5.72, 4.69], [6.32, 7.18, 11.38], [1.82, 3.6, 3.45], [9.74, 6.71, 6.53], [1.22, 10.99, 9.72], [10.97, 9.46, 10.96], [10.43, 3.51, 6.41], [6.01, 4.59, 6.01], [10.51, 10.22, 5.6], [0.86, 3.56, 8.33], [10.03, 2.49, 8.82], [5.24, 4.89, 10.79], [7.04, 3.11, 3.81], [9.57, 8.19, 4.34], [4.66, 6.27, 1.56], [2.66, 10.05, 1.84], [3.03, 3.9, 9.77], [4.73, 4.2, 3.18], [4.86, 2.26, 10.69], [0.75, 0.1, 0.68], [3.6, 4.95, 6.96], [0.44, 2.54, 1.5], [2.92, 1.94, 1.0], [3.49, 10.12, 8.69], [4.32, 2.56, 6.26], [11.27, 6.89, 11.4], [7.54, 11.05, 6.83], [5.26, 6.53, 4.17], [5.23, 9.16, 1.27], [3.88, 8.21, 10.81], [0.79, 5.47, 1.88], [7.99, 0.98, 8.96], [5.48, 0.38, 8.26], [6.53, 0.69, 4.4], [3.43, 6.86, 8.69], [5.79, 9.71, 10.17], [6.92, 2.05, 6.61], [11.39, 1.15, 5.99], [10.22, 11.41, 7.95], [2.71, 0.98, 8.01], [6.68, 4.69, 1.5], [10.46, 7.68, 8.98], [2.34, 6.25, 11.22], [0.61, 8.25, 5.12], [11.45, 9.82, 3.11], [5.32, 3.63, 8.47], [2.75, 7.21, 6.05], [6.22, 9.64, 5.02], [4.7, 10.83, 3.2], [4.58, 0.04, 0.65], [5.78, 9.34, 7.64], [5.55, 2.25, 1.73], [1.43, 8.17, 9.75]], "Si": [[1.39, 1.7, 0.54], [0.82, 2.37, 3.09], [11.21, 11.18, 6.68], [11.38, 8.04, 10.27], [4.23, 10.36, 1.74], [5.11, 10.23, 8.78], [2.77, 7.34, 10.09], [4.38, 5.78, 3.07], [10.4, 2.27, 5.36], [1.47, 3.52, 9.81], [6.05, 6.15, 5.52], [0.89, 5.75, 0.29], [5.41, 11.0, 4.6], [10.62, 6.53, 7.84], [6.88, 9.62, 6.49], [1.5, 5.19, 3.33], [10.75, 3.66, 7.98], [6.07, 3.54, 2.56], [7.31, 1.96, 4.96], [8.75, 7.52, 5.57], [5.38, 8.54, 11.27], [9.62, 0.96, 9.04], [5.81, 5.75, 0.56], [4.62, 3.68, 9.92], [4.84, 3.9, 6.92], [2.14, 11.02, 8.4], [4.5, 1.64, 0.66], [3.75, 6.55, 7.14], [0.02, 10.96, 10.77], [1.19, 6.9, 5.75], [10.91, 9.13, 4.46], [7.02, 0.83, 7.68]]}}, "density": {"method": "The volume that VASP's r²SCAN+rVV10 gave after the learned potential's quench.", "known_error": "It was 4% from the measured density (root mean square) in 45 oxide glasses and dense films.", "g_per_cm3": 2.22}, "thermal_conductivity": {"method": "Calculated by the harmonic theory of Allen and Feldman, in r²SCAN+rVV10 without spin, by our plane-wave PAW DFT code. That relaxed the cell's atoms again at its volume, to 0.003 eV/Å, and found its force constants by perturbation theory, at 500 eV and Γ. They were interpolated to 4×4×4 wavevectors, with the long-ranged forces of the Born charges. A mode's diffusivity sums its couplings to the others by the heat flux, and we gave that sum's delta function a Gaussian's standard deviation of 1.5 meV, which is four spacings of the lower half of the modes. The modes have Bose–Einstein statistics, and the structure is frozen at every temperature. Anharmonicity, the long free paths of sound waves, any electrons' heat and a film's interfaces are left out.", "known_error": "It usually reads low, and it failed its check on films. For about 55 bulk oxide glasses at room temperature, it gave a median 0.8 of the measured value, and 0.65 to 1.1 for eight in ten. About a quarter of those were measured as diffusivities, which we multiplied by our own heat capacities. For 19 oxide and nitride films the median was 0.8 too, but that range was 0.5 to 1.6, and it predicted the changes between one laboratory's films no better than assuming none. In–Zn and In–Ga–Zn oxides read 0.45 to 0.75, and no oxide of Hf or Zr could be checked. Other temperatures are nearly unchecked, and the cold values can be much lower still, as Si₃N₄'s was at 100 K.", "at_300_k_w_per_m_k": 0.846, "along_x_y_and_z_at_300_k_w_per_m_k": [0.725, 0.82, 0.994], "by_temperature_w_per_m_k": {"100 K": 0.398, "150 K": 0.568, "200 K": 0.689, "250 K": 0.778, "300 K": 0.846, "400 K": 0.942, "500 K": 1.0, "600 K": 1.04}}, "dielectric_response": {"method": "Perturbation theory in r²SCAN+rVV10 by our DFT code, on a shifted 2×2×2 mesh, with the ions' part from the harmonic modes at Γ. One soft mode can dominate that part in a cell.", "known_error": "These weren't themselves checked against measurements. In 356 oxide cells both constants were a median 2% above those of a method in VASP, whose static constant erred by about 25% against measured oxides. That one was 1.6 to 1.8 times too high for five of nine films with much La or Zr, and only 0.4 to 0.6 of the four highest measured constants, those of Nb₂O₅, SrTa₂O₆, LaLuO₃ and a bismuth borate.", "electronic_dielectric_constant": 2.14, "static_dielectric_constant": 3.83, "mean_born_charges_e": {"Al": 2.57, "O": -1.58, "Si": 3.16}}, "run_times": ["r²SCAN+rVV10 relaxation, perturbation theory with a field and Allen–Feldman sums in our DFT code (101 atoms): 446 s on 16 vCPUs (AMD EPYC)."]}